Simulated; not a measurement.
{"formula": "AgAlS2", "space_group": "I-42d", "property": "relaxed structure and ground state", "method": {"name": "B3LYP", "program": "dft", "in_general": "The crystal is relaxed with density functional theory in a plane-wave PAW code, using B3LYP, a hybrid functional that was fitted to molecules, with a fifth of exact exchange, with spin. DFT starts from a learned potential's guess (PET-MAD or PET-OMat) where that lies near the starting structure, and from the starting structure too where the guess goes far. A few collinear magnetic orders are tried wherever a moment survives, and the relaxation keeps the starting symmetry unless such an order lowers it. All this is at 0 K, for perfectly ordered crystals, without zero-point energy, spin–orbit coupling, a Hubbard U or long-range dispersion forces. Here r²SCAN relaxes each crystal first and searches its magnetic orders. B3LYP then relaxes it again on a coarser k-mesh, and its energy is corrected to the usual mesh by the change that r²SCAN shows between the two. In HSE06, where we tested it, that leaves an error of about 2 meV per atom in an insulator, and up to 20 in a metal. Where both functionals give a crystal no moments and a gap of over 0.15 eV, and r²SCAN shows that the coarser mesh displaces its structure, that is corrected in the same way."}, "structure": {"cell": {"a": 5.825, "c": 10.523}, "sites": [["Ag", "4a", 0, 0, 0], ["Al", "4b", 0, 0, 0.5], ["S", "8d", 0.3015, 0.25, 0.125]], "relaxed_in": "B3LYP", "starting_structure": "a measured one from the Crystallography Open Database", "before_relaxation": {"space_group": "I-42d", "cell": {"a": 5.695, "c": 10.26}, "sites": [["Ag", "4a", 0, 0, 0], ["Al", "4b", 0, 0, 0.5], ["S", "8d", 0.3, 0.25, 0.125]]}}, "values": {"volume_Å3_per_atom": 22.32, "density_g_per_cm3": 3.7, "formation_energy_eV_per_atom": -1.039, "band_gap_eV": 3.36, "least_direct_gap_eV": 3.41, "magnetic_order": "none"}, "measured": ["Measured at an unlisted temperature: a = 5.695 Å and c = 10.260 Å (Hahn et al., Zeitschrift für anorganische und allgemeine Chemie, 1953; COD 1509153). The relaxed volume is 7.3% larger. In the measured cell, the relaxed fractional coordinates put every atom within 0.01 Å of its measured place."], "notes_on_the_results": {"notes": ["Relaxed AgAlS₂: space group I-42d, 8 atoms in the primitive cell, 22.32 Å³ per atom, 3.70 g/cm³", "Neighbours: Ag has 4 S at 2.63 Å [AgS₄ tetrahedron, angles 104 to 120°]. Al has 4 S at 2.28 Å [AlS₄ tetrahedron]. S has 2 Al at 2.28 Å (119° apart) and 2 Ag at 2.63 Å. The shortest Ag–Ag distance is 3.92 Å, Ag–Al 3.92 Å and Al–Al 3.92 Å.", "Formation energy: −1.039 eV per atom, from fcc Ag (space group Fm-3m), fcc Al (space group Fm-3m) and orthorhombic S₈ (space group Fddd).", "Magnetism: no moments.", "r²SCAN had relaxed the crystal to 21.24 Å³ per atom.", "Band gap (B3LYP): 3.36 eV, indirect, from a point near k = (0.57, 0, 0) to Γ. The least direct gap is 3.41 eV, at Γ. On this structure r²SCAN's gap is 2.35 eV, and its least direct gap is 2.41 eV. Here k is in the reciprocal axes of the conventional cell."]}, "run_times": {"this_calculation": ["r²SCAN single point, 4 runs (8 atoms): from 5 s to 9 s (both of those: 245 k-points) on 4 vCPUs, summing to 25 s.", "r²SCAN relaxation (8 atoms, 75 k-points, 4 steps): 5 s on 4 vCPUs (AMD EPYC).", "B3LYP relaxation (8 atoms, 32 k-points, 5 steps): 25 s on 16 vCPUs (Intel Xeon).", "r²SCAN single point with band energies, 2 runs (8 atoms, 75 k-points): 7 s (bands at 30 k-points) and 9 s (bands at 39 k-points) on 4 vCPUs (Intel Xeon).", "B3LYP single point with band energies (8 atoms, 75 k-points, bands at 2 k-points): 21 s on 16 vCPUs (AMD EPYC).", "Together these used 15 vCPU-minutes."]}}